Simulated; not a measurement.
{"formula": "Mg4TiPd5", "space_group": "P4/mmm", "property": "relaxed structure and formation energy", "method": {"name": "r²SCAN", "program": "dft", "known_error": "On alloys and other crystals with few anions or none in our tests, it missed measured formation enthalpies by 0.05 eV per atom and volumes by 1.5% on average. Its competing phases and elements may have used any of our builds. Put on one zero, their energies agreed within 0.13 meV per atom in nine of ten, but about one magnetic run in fifty ended in another state."}, "notes": ["DFT took every step of the relaxation. No distortion of lower symmetry was looked for, except any that an order of spins or orbitals brings, so the crystal may be unstable against one.", "The hull is built from a list of measured and predicted phases of these elements, in the same method. Most of those were relaxed by a learned potential and then loosely by DFT, which in a few left the potential's cell as it was.", "In our tests the cohesive energies of 22 transition metals missed by 0.4 eV per atom on average, and a compound carries its elements' errors in proportion.", "The states at the Fermi level are averaged over about 0.1 eV.", "A label such as Mg1 counts that element's sites, in the structure's order.", "The formation energy is relative to hcp Mg, ω-Ti (lower in r²SCAN than its usual form) and fcc Pd (ferromagnetic in r²SCAN, unlike the real metal; the moments lower that metal by about 10 meV per Pd atom).", "Our list of phases has no other structure of this formula, so none was compared.", "r²SCAN can give a metal moments that are too large, or that the real one lacks, and can choose the wrong order."], "caution": "Some of these results are doubtful; see the notes after them.", "structure": {"cell": {"a": 3.017, "c": 17.224}, "sites": [["Mg", "2g", 0, 0, 0.2017], ["Mg", "2g", 0, 0, 0.4006], ["Ti", "1a", 0, 0, 0], ["Pd", "1d", 0.5, 0.5, 0.5], ["Pd", "2h", 0.5, 0.5, 0.0985], ["Pd", "2h", 0.5, 0.5, 0.3014]], "relaxed_in": "r²SCAN", "before_relaxation": {"source": "a calculated one from the Alexandria database", "space_group": "P4/mmm", "cell": {"a": 3.026, "c": 17.571}, "sites": [["Mg", "2g", 0, 0, 0.2001], ["Mg", "2g", 0, 0, 0.4002], ["Ti", "1a", 0, 0, 0], ["Pd", "1d", 0.5, 0.5, 0.5], ["Pd", "2h", 0.5, 0.5, 0.0967], ["Pd", "2h", 0.5, 0.5, 0.3005]]}}, "values": {"formation_energy_eV_per_atom": -0.681, "energy_above_hull_meV_per_atom": 4, "cohesive_energy_eV_per_atom": 3.88, "band_gap_eV": 0.0, "states_at_fermi_level_per_eV_per_atom": 0.41, "unenhanced_sommerfeld_coefficient_mJ_per_K2_per_mol_of_atoms": 0.96, "density_g_per_cm3": 7.17, "volume_Å3_per_atom": 15.67, "magnetic_order": "antiferromagnetic", "kind_of_order_is_decided_in_this_method": false, "net_moment_μB_per_formula_unit": 0.0, "dimensions_of_bonding": 3, "is_polar": false, "nearest_neighbours_Å": {"Mg–Pd": 2.73, "Ti–Pd": 2.73}, "neighbours": {"Mg1": "8 Pd (4 at 2.74 and 4 at 2.78 Å) and 4 Mg at 3.02 Å", "Mg2": "8 Pd (4 at 2.73 and 4 at 2.74 Å) and 4 Mg at 3.02 Å", "Ti": "8 Pd at 2.73 Å and 4 Ti at 3.02 Å [cuboctahedron]", "Pd1": "8 Mg at 2.74 Å and 4 Pd at 3.02 Å", "Pd2": "4 Ti at 2.73 Å, 4 Mg at 2.78 Å and 4 Pd at 3.02 Å", "Pd3": "8 Mg (4 at 2.73 and 4 at 2.74 Å) and 4 Pd at 3.02 Å"}, "shortest_distances_of_other_pairs_Å": {"Mg–Ti": 3.47}, "lowest_mixture_of_other_formulas": [{"formula": "MgPd", "space_group": "Pm-3m", "share_of_atoms": 0.8, "formation_energy_eV_per_atom": -0.717, "structure_is_from": "the Materials Project"}, {"formula": "Ti2Pd3", "space_group": "Cmcm", "share_of_atoms": 0.125, "formation_energy_eV_per_atom": -0.616, "structure_is_from": "the Materials Project"}, {"formula": "Ti2Pd", "space_group": "I4/mmm", "share_of_atoms": 0.075, "formation_energy_eV_per_atom": -0.453, "structure_is_from": "the Materials Project"}], "energy_above_that_mixture_meV_per_atom": 4}, "notes_on_the_results": {"notes": ["Started from a learned potential's guess instead, DFT relaxes the crystal into another form, which isn't clearly lower.", "The relaxed crystal is itself among the listed phases, one from Alexandria.", "The magnetic order is undecided, since the lowest states are too close to rank with confidence."]}, "run_times": {"relaxation_and_ground_state": ["The learned potential PET-MAD, first guess at the structure, which DFT may not use (10 atoms): 11 s on 4 vCPUs (AMD EPYC).", "r²SCAN single point, 12 runs (10 atoms): from 8 s (196 k-points, light settings) to 30 s (512 k-points, spin-polarised) on 4 vCPUs (AMD EPYC), summing to 3.4 min.", "r²SCAN single point, 10 runs (spin-polarised): from 12 s (20 atoms, 128 k-points, light settings) to 29 s (40 atoms, 64 k-points, light settings) on 16 vCPUs (AMD EPYC), summing to 3.0 min.", "r²SCAN relaxation, 4 runs (10 atoms): from 12 s (288 k-points, spin-polarised, 4 steps) to 19 s (288 k-points, spin-polarised, 6 steps) on 16 vCPUs (AMD EPYC), summing to 59 s.", "r²SCAN relaxation (10 atoms, 98 k-points, spin-polarised, 5 steps): 24 s on 4 vCPUs (AMD EPYC).", "r²SCAN single point (20 atoms, 98 k-points, spin-polarised, light settings): 70 s on 4 vCPUs (AMD EPYC).", "r²SCAN single point (20 atoms, 128 k-points, spin-polarised, light settings): 25 s on 16 vCPUs (AMD EPYC).", "r²SCAN single point with band energies (20 atoms, 256 k-points, bands at 113 k-points, spin-polarised): 60 s on 16 vCPUs (AMD EPYC).", "Together these used 1.8 vCPU-hours."]}}